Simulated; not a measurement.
{"formula": "BiSb7Te12", "space_group": "C2/m", "property": "point defect", "of": {"defect": "F on Te's site", "site": ["Te", "8j", 0.0341, 0.3754, 0.3547]}, "method": {"name": "HSE06 supercell at one k-point, with the atoms held where r²SCAN+rVV10 left them after a search in PBEsol, and corrected for its size", "program": "VASP 6.6.1, with our DFT code for the band gap and the permittivities, our DFT code for the step to the valence-band top, and pydefect 0.10.1 for the correction", "known_error": "Twenty donors' levels were 0.13 eV from measured ones on average, but the eight deeper than 0.1 eV were 0.3 off and the worst 1.2. Any check of this hybrid's levels against measurement, here or in the notes, used r²SCAN's step from the supercell's highest filled level to the valence-band top. None was repeated with the hybrid's own step, which is used here. That step is calculated in our DFT code, and is taken to be the same in VASP."}, "notes": ["Only the nearest neighbours are listed, so longer bonds may be left out.", "The remaining notes are on the crystal's structure and ground state.", "The ground state's band edges weren't searched for again with spin–orbit coupling, so its gap with that may be too wide. The ground state's two gaps alone don't show whether spin–orbit coupling has inverted the bands.", "Without spin–orbit coupling, the gap in r²SCAN+rVV10 of a compound of Pb, Bi or Po can be far wider than the real one, as it is in PbTe and Bi₂Te₃.", "With spin–orbit coupling a gap in r²SCAN+rVV10 is usually too narrow, unless the bands are inverted, so it needn't be nearer the real one than the gap without."], "caution": "Some of these results are doubtful; see the notes after them.", "values": {"host_band_gap_eV": 0.48, "stable_charges": [1, -1], "further_charges_may_be_stable": true, "transition_levels": [{"charges": "+1/-1", "above_valence_band_eV": 0.44, "below_conduction_band_eV": 0.04}]}, "structure": {"cell": {"a": 14.898, "b": 17.192, "c": 11.474, "beta": 115.62}, "sites": [["Bi", "4i", 0.1035, 0, 0.8066], ["Sb", "4i", 0.3949, 0, 0.1879], ["Sb", "8j", 0.1004, 0.2498, 0.8055], ["Sb", "8j", 0.146, 0.375, 0.1919], ["Sb", "8j", 0.1477, 0.1257, 0.1908], ["Te", "2a", 0, 0, 0], ["Te", "2b", 0, 0.5, 0], ["Te", "4g", 0, 0.2499, 0], ["Te", "4i", 0.2198, 0, 0.6411], ["Te", "4i", 0.2852, 0, 0.3531], ["Te", "8j", 0.0341, 0.3754, 0.3547], ["Te", "8j", 0.0393, 0.1284, 0.3591], ["Te", "8j", 0.215, 0.2503, 0.6455], ["Te", "8j", 0.2491, 0.3741, -0.0004]], "relaxed_in": "r²SCAN+rVV10", "starting_structure": "an ordered model of a disordered alloy, made by putting other elements into a structure from the Materials Project or the Crystallography Open Database and relaxing it with the learned potential PET-OMat"}, "ground_state": {"method": "r²SCAN+rVV10", "program": "our DFT code", "energy_above_hull_meV_per_atom": 0, "magnetic_order": "none"}, "notes_on_the_results": {"notes": ["Charges from +1 to −1 were calculated, in a supercell of 80 atoms whose images lie 13.7 Å apart. There, at one mean-value k-point, away from Γ, VASP relaxed 14 defect structures with PBEsol, and then, with r²SCAN+rVV10, the best at each charge that the defect held. A relaxation stops, often at its first step in the second functional, once it is predicted to gain under 4 meV more in the first or 8 meV in the second, and that gain is counted. One that runs out of steps may have up to 50 meV left. The size correction (after Kumagai and Oba) uses a static permittivity of 24 to over 200 by axis, from our DFT code's perturbation theory with r²SCAN. That functional gives this crystal a direct gap of only 0.34 eV, so the permittivity is a rough one, from a coarse k-mesh that avoids the points of high symmetry. Of three sites it is on the one that is lowest at a charge of +1, by 0.03 and 0.19 eV in PBEsol. Its other charges were started only there, and on another site its levels may differ. Of the nine sites that Te has, only three were calculated.", "VASP then ran HSE06 on two of the defect's structures and on the perfect cell, with the atoms held. Those are the states that were stable in r²SCAN or might become so, and the hybrid hasn't tested any other charge. The valence-band top is the perfect cell's highest level, moved by HSE06's own step from its k-point to the true top, and the gap of 0.5 eV is HSE06's by our DFT code. These values leave out spin–orbit coupling, which narrows the ground state's gap by 0.14 eV. The step from the perfect cell's highest filled level to the valence-band top is 0.26 eV, by two HSE06 runs in our DFT code on r²SCAN+rVV10's structures: the perfect supercell at its one k-point, and the crystal's own cell on a k-mesh. Having only one k-point shifts that level, usually downwards through the exact exchange, and counting the step from it cancels that error.", "As the Fermi level rises through the gap, the defect's charge goes from +1 to −1. (+1/−1) lies 0.44 eV above the valence-band top and 0.04 eV below the conduction-band bottom. It takes more than one electron at once, but there the charge 0 lies 0.04 eV higher by a hydrogen-like estimate, so near that a negative U isn't shown.", "Counting from the valence-band top, the study from r²SCAN+rVV10's energies, in the same gap, has (+1/−1) at 0.37 eV.", "At a charge of +1, it has 3 Sb at 2.03 to 3.17 Å, where Te had 3 Sb at 2.98 to 3.02 Å, and lies 1.0 Å off the site. At a charge of −1, it has 3 Sb at 2.02 to 3.08 Å, where Te had 3 Sb at 2.98 to 3.02 Å, and lies 1.1 Å off the site.", "At a charge of −1 the extra electrons spread widely from each of the search's usual starting structures that settled in PBEsol, whose conduction band lies too low. So four distorted starting structures were relaxed again at a k-point where that band lies 0.44 eV higher. The lowest structure that kept those electrons localised was relaxed in r²SCAN+rVV10 at the usual k-point, and kept them there too.", "The level (+1/−1) lies so near the conduction-band bottom that the charge −1 may not be stable."]}, "run_times": {"this_property": ["Our DFT code, r²SCAN single point (40 atoms, 8 k-points): 31 s on 4 vCPUs (Intel Xeon).", "Our DFT code, r²SCAN single point (40 atoms, 36 k-points): 30 s on 16 vCPUs (AMD EPYC).", "Our DFT code, r²SCAN single point with band energies, 4 runs (40 atoms, 3×3×3 k-mesh): from 37 s (bands at 30 k-points) to 77 s (bands at 59 k-points) on 16 vCPUs (AMD EPYC), summing to 3.2 min.", "Our DFT code, r²SCAN single point with band energies (40 atoms, 18 k-points, bands at 4 k-points): 75 s on 4 vCPUs (Intel Xeon 6975P-C).", "Our DFT code, HSE06 single point with band energies (40 atoms, 4 k-points, bands at 5 k-points): 10 min on 32 vCPUs (AMD EPYC).", "Our DFT code, r²SCAN DFPT permittivity and Born charges with their ground state (40 atoms, 9 k-points): 3.4 min on one H100 GPU.", "Our DFT code, r²SCAN DFPT Γ-point phonons with their ground state (40 atoms, 9 k-points): 11 s on one H100 GPU.", "pydefect, finite-size charge corrections, 15 runs: 2 to 4 s each on 4 vCPUs (AMD EPYC), summing to 48 s.", "Our DFT code, HSE06 single point of the perfect supercell for the step to the valence-band top (80 atoms, 1 k-point): 90 s on 16 vCPUs (Intel Xeon).", "Our DFT code, HSE06 single point with band edges for the step to the valence-band top (40 atoms, 27 k-points): 86 s on 16 vCPUs (Intel Xeon).", "Its runs, timed or not, include those on the perfect crystal, and the semilocal search for the defect's structures."]}}